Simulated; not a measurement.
{"formula": "Tl2Ag2F7", "space_group": "Cmmm", "property": "orbital make-up of the electronic states", "method": {"name": "r²SCAN, with Löwdin's projections of the states", "program": "our DFT code", "known_error": "In our tests on 61 crystals, our DFT code and VASP agreed within 0.05 eV on a centre and 1 point on a share nine times in ten, but another choice of orbitals often changes a share by 10 to 60% of itself, and typically moves a centre by 0.1 eV, or by 0.3 for an early metal's d and 0.7 for a metal's p."}, "notes": ["Our DFT code projects the states on free atoms' orbitals, made orthogonal by Löwdin's method, and our own script averages over energy, so counts and shares are approximate.", "A shell's centre is the mean energy of the middle 80% of its filled states, over all its element's atoms, and its marks are the means around their 10% and 90% points. Its count includes its share of the bonds, so a formally empty shell has one too.", "What a shell has below the lowest energy that is counted, as in the 2s bands of N, O and F, is left out, so its count can be short.", "Energies are from the Fermi level, and states are counted down to −12 eV, or −17 for Tl 6s. A shell may have gaps between its marks, so its centre is a mean and needn't be a level. Weight in a distant band can pull a mark far out, and the centre too.", "Densities of states are of both spins, and are converged to about 5%, except beside narrow peaks and in dips. Those at the Fermi level are averaged over about 0.1 eV, so beside a steep edge they take in its tail.", "The rest of the states lies in shells that aren't named, such as most elements' outer s, or in no orbital, as between the atoms. Most metals' empty p shells aren't projected on, so their neighbours' counts and shares take in part of that weight.", "These states are calculated without spin–orbit coupling, which would split Tl 6p."], "caution": "The crystal's structure or ground state is in some doubt; see the notes after the results.", "values": {"filled_shells": {"Tl 6s": {"electrons_per_atom": 0.9, "centre_eV": -6.12, "lower_mark_eV": -8.2, "upper_mark_eV": -0.4}, "Tl 6p": {"electrons_per_atom": 0.6, "centre_eV": -5.73, "lower_mark_eV": -6.4, "upper_mark_eV": -3.3}, "Ag 4d": {"electrons_per_atom": 9.9, "centre_eV": -2.3, "lower_mark_eV": -3.8, "upper_mark_eV": -1.7}, "F 2p": {"electrons_per_atom": 5.6, "centre_eV": -5.08, "lower_mark_eV": -6.9, "upper_mark_eV": -3.7}}, "states_at_the_fermi_level_per_eV_per_atom": 0.11, "mean_states_per_eV_per_atom_in_ranges_from_the_fermi_level": {"−1.5 to 0 eV": 0.062, "−0.3 to 0 eV": 0.097, "0 to 0.3 eV": 0.12, "0 to 1.5 eV": 0.16}, "shares_at_the_fermi_level_percent": {"Tl 6s": 48, "F 2p": 32, "Tl 6p": 6, "Ag 4d": 2, "the rest": 13}, "states_at_the_fermi_level_per_eV_per_atom_of_its_element": {"Tl 6s": 0.28, "Tl 6p": 0.035, "Ag 4d": 0.01, "F 2p": 0.053}}, "structure": {"cell": {"a": 7.337, "b": 8.215, "c": 5.562}, "sites": [["Tl", "4i", 0, 0.2753, 0], ["Ag", "4h", 0.2169, 0, 0.5], ["F", "2a", 0, 0, 0], ["F", "4l", 0, 0.5, 0.239], ["F", "8m", 0.25, 0.25, 0.2493]], "relaxed_in": "r²SCAN", "starting_structure": "a calculated one from the Alexandria database"}, "ground_state": {"method": "r²SCAN", "program": "our DFT code", "energy_above_hull_meV_per_atom": 75, "magnetic_order": "none"}, "notes_on_the_results": {"notes": ["Within 1.5 eV of the Fermi level the density of states, per eV and atom and averaged over about 0.1 eV, is highest (0.43) at the lower end of that range. Within 1.5 eV of the Fermi level it is lowest (0.029) at −1.25 eV.", "The remaining notes are on the crystal's structure and ground state.", "The crystal's relaxation began in space group C2/m with 11 atoms in the primitive cell, and ended within 0.03 Å of the higher symmetry of space group Cmmm.", "In our runs, under 1% of the halogen-rich crystals that began from a measured structure were metals without moments. So the real crystal may distort, split its valences or take moments, and have a gap, though HSE06 seldom opened one in such a metal's own structure."]}, "run_times": {"this_property": ["Our DFT code, r²SCAN single point with density of states (11 atoms, 7×7×7 k-mesh, 12×12×12 k-mesh for the density of states): 34 s on 16 vCPUs (Intel Xeon)."]}}